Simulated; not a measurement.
{"formula": "MgSe", "space_group": "P6_3mc", "property": "barrier to an ion's migration", "of": {"ion": "Mg", "charge": 2, "mechanism": "vacancy", "path": "the easiest that leads in all three directions"}, "method": {"name": "r²SCAN+rVV10 in a supercell, on paths from nudged elastic bands in the learned potential PET-MAD", "program": "The DFT code, with UPET 0.3.1 and ASE 3.30 for the paths", "known_error": "For doubly charged ions in crystals without moments we have compared only four barriers with measurements, which plain r²SCAN missed by 0.1 to 0.3 eV, three of them too low."}, "notes": ["The barrier is the least energy, above the lowest form of one isolated vacancy, at which the hops that were found join into one network in three directions. The energy to make the vacancy, its binding to other defects, and zero-point motion are left out.", "The supercell has 48 atoms and repeats every 10.8 Å, with the crystal's lattice held. The vacancy is made by removing Mg²⁺, against a uniform background charge, so no polaron goes with it.", "The potential's own values and the size corrections come from structures that the learned potential PET-MAD relaxed and DFT didn't. The potential was trained on r²SCAN, and has no notion of charge.", "Each energy has its own size correction, for the strain between the defect and its periodic copies, which the potential finds in a cell of 192 atoms. By a sum over point charges, the charge's interaction with its copies makes the barrier too high by about 0.8 eV divided by the static permittivity, which wasn't calculated.", "The search follows a limited number of forms and hops, and can miss a lower path.", "Fixed settings of the search for hops, unless a run says otherwise: BFGS relaxes the defect's forms to 0.015 eV/Å or for 150 steps, whichever comes first. A band starts with 5 to 9 images between its ends, and has springs of 1 eV/Å² and the improved tangent. FIRE moves it to 0.3 eV/Å or for 25 steps, and then, with its top image climbing and looser limits for the others, to 0.04 eV/Å or for 80 steps. A band that passes a resting place is split there. A top image that hasn't settled is then moved on its own, by BFGS. A hop is given up if its ends relax to other places, if over 0.12 eV/Å is left on its top image, or if an atom jumps over 2.2 Å between images. In a larger cell BFGS relaxes each form and saddle to 0.01 eV/Å or for 110 steps, with a saddle kept from moving along its band. Any band still running 120 minutes into the search is stopped, and so is any relaxation at 180 minutes.", "Fixed settings of DFT's correction of a hop: it takes up to 10 quasi-Newton steps, which start from the potential's force constants and move no atom over 0.2 Å. They end once the next is predicted to change the energy by under 0.02 eV, or 0.06 after the last that is allowed, and that change is added. A saddle whose first forces reach 0.15 eV/Å (rms) is also tested by a step off it.", "The remaining notes are on the crystal's structure and ground state.", "A real form can lie above another if it is made at high pressure or temperature. DFT can also misrank two forms, as r²SCAN puts rutile above anatase, and hcp Co above bcc.", "The gap in r²SCAN+rVV10 is typically 20 to 30% too narrow, by our tests."], "structure": {"cell": {"a": 4.208, "c": 6.791}, "sites": [["Mg", "2b", "1/3", "2/3", 0], ["Se", "2b", "1/3", "2/3", 0.3787]], "relaxed_in": "r²SCAN+rVV10", "starting_structure": "a calculated one from the Materials Project"}, "values": {"barrier_in_all_three_directions_eV": 1.04, "hops_calculated_in_DFT": [{"between": "two Mg sites", "length_Å": 4.18, "saddle_above_the_lowest_form_eV": 1.04}], "neighbours_of_the_moving_ion": {"at_the_limiting_saddle": "3 Se at 2.41 to 2.81 Å, 1 more Se at 3.23 Å and 3 Mg at 3.26 to 3.79 Å", "nearest_other_atom_there": "Se at 3.69 Å", "nearest_Se_there_had_they_not_moved": "2.01 to 3.10 Å", "nearest_Se_when_it_is_on_its_lattice_site": "4 at 2.57 Å"}, "size_correction_in_the_barrier_eV": -0.07, "by_the_learned_potential_alone": {"barrier_in_all_three_directions_eV": 0.99, "energies_along_the_limiting_hop_without_size_correction_eV": [0.0, 0.15, 0.73, 1.06, 0.83, 0.55, 0.4, 0.2, 0.01], "limiting_hop_bows_by_Å": 0.7}}, "ground_state": {"method": "r²SCAN+rVV10", "program": "dft", "energy_above_hull_meV_per_atom": 19, "magnetic_order": "none"}, "notes_on_the_results": {"notes": ["On the potential's vacancy and saddle, r²SCAN+rVV10 found forces of 0.10 eV/Å (rms). Relaxing them in r²SCAN+rVV10 moved atoms by up to 0.14 Å. That took 1 step for the vacancy and 1 step for the saddle.", "The easiest path, which crosses the crystal in the ab plane, takes 0.76 eV, by a calculation that rests partly on structures which only the potential relaxed.", "In the supercell the potential has 0.68 eV for the saddle that limits its own easiest path, and on the same structures, with no atom moved, a second potential, PET-OMat, has 0.62 eV.", "The remaining notes are on the crystal's structure and ground state.", "The crystal lies 19 meV per atom above another structure of this formula, a measured one (COD 9008673) in space group Fm-3m."]}, "run_times": {"this_property": ["The learned potential PET-MAD, relaxations and nudged elastic bands for a vacancy's hops (47 atoms, at least 3 paths, minima and saddles relaxed again with 191 atoms): 81 s on 16 vCPUs (Intel Xeon).", "The learned potential PET-MAD, finite-difference Hessian to precondition DFT's steps, 2 runs (47 atoms): 30 s each on 4 vCPUs (AMD EPYC).", "r²SCAN+rVV10 single point, 4 runs (47 atoms, 1 k-point, charged cell): 54 to 74 s each on 4 vCPUs (AMD EPYC), summing to 4.2 min.", "Together these used 42 vCPU-minutes."]}}